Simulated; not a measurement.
{"formula": "CaSnIrO6", "space_group": "P-31c", "property": "lattice thermal conductivity", "of": {"temperature_K": 300}, "method": {"name": "the phonons' Boltzmann equation with three-phonon, four-phonon and isotope scattering but none by spins, and wave-like tunnelling between branches, on forces from r²SCAN", "program": "The DFT code, phono3py 4.13 and FourPhonon 1.3, with our own scripts for the force constants", "known_error": "In our test of r²SCAN near 300 K on 44 crystals that are bonded in three dimensions, it lay typically 13% above single crystals' measured values and 50% above polycrystals', and one in ten was off by a factor of 2. None of those was a metal or a magnet, or held hydrogen."}, "notes": ["The crystal is taken as perfectly ordered, and any mixing of its elements on one kind of site, as in a solid solution, would usually lower the conductivity, and greatly if their masses differ widely.", "The conductivity is a mean over directions, for the perfect lattice as it is at 0 K, whether or not that survives to this temperature.", "The force constants were fitted to the forces in 40 randomly displaced supercells, with Born charges found by perturbation theory with PBEsol+U, on the crystal as relaxed in that, with a U of 2.5 eV on Ir.", "The strongest bonds set the cubic forces' share, which says little of a loosely held atom.", "The carriers' medians are weighted by the heat that each mode carries, and that of the free path needn't be the product of the other two. These medians follow whichever modes still carry the heat, so more scattering can raise them.", "The carriers' speed along a direction is only its part that way, and the figures that name no direction are of the mean.", "Branches are counted from the lowest at each wavevector.", "The phonons' mesh has 405 wavevectors, and a listed mode's share of the heat is that of all its equivalent wavevectors together. The modes nearest Γ also stand for the longer waves that the mesh misses, so their shares, and those of the lowest frequencies, depend on the mesh.", "Tunnelling between branches is in the conductivity, and is left out of the shares of the heat and of the medians.", "The heat capacity and the diffusivity too are the vibrations' alone.", "Wavevectors q are in the reciprocal axes of the conventional cell.", "The values leave out spin–orbit coupling.", "The remaining notes are on the crystal's structure and ground state.", "The magnetic orders were compared without spin–orbit coupling, which is strong on Ir, and can change which is lowest.", "r²SCAN can choose the wrong magnetic order, or give one to a crystal that really has none."], "caution": "The crystal's structure or ground state is in some doubt; see the notes after the results.", "structure": {"cell": {"a": 5.291, "c": 9.866}, "sites": [["Ca", "2b", 0, 0, 0], ["Sn", "2c", "1/3", "2/3", 0.25], ["Ir", "2d", "2/3", "1/3", 0.25], ["O", "12i", 0.0196, 0.3752, 0.6412]], "relaxed_in": "r²SCAN", "starting_structure": "a calculated one from the Alexandria database"}, "values": {"conductivity_W_per_m_K": 7.3, "conductivity_by_axis_W_per_m_K": {"a": 9.1, "b": 9.1, "c": 3.7}, "isotopically_pure_conductivity_W_per_m_K": 7.4, "conductivity_in_100_nm_grains_W_per_m_K": 4.9, "conductivity_by_axis_within_one_100_nm_grain_W_per_m_K": {"a": 6.1, "b": 6.1, "c": 2.5}, "frequency_below_which_heat_is_carried_in_100_nm_grains_cm-1": {"50%": 79, "90%": 181}, "percent_of_heat_by_the_lowest_three_branches_in_100_nm_grains": 45, "lattice_thermal_diffusivity_mm2_per_s": 3.1, "isochoric_heat_capacity_MJ_per_m3_K": 2.36, "heat_carriers": {"median_free_path_nm": 34, "median_speed_km_per_s": 2.5, "median_lifetime_ps": 13, "percent_of_heat_capacity_that_carries_half_the_heat": 1.4}, "heat_carriers_along_the_best_direction": {"median_speed_km_per_s": 2.2, "median_lifetime_ps": 13, "percent_of_heat_capacity_that_carries_half_the_heat": 0.93}, "heat_carriers_along_the_worst_direction": {"median_speed_km_per_s": 1.5, "median_lifetime_ps": 17, "percent_of_heat_capacity_that_carries_half_the_heat": 0.54}, "frequency_below_which_heat_is_carried_cm-1": {"50%": 67, "90%": 140}, "percent_of_heat_by_frequency_cm-1": {"0 to 25": 3, "25 to 50": 31, "50 to 75": 23, "75 to 100": 17, "100 to 125": 10, "125 to 150": 7, "150 to 175": 2, "175 to 200": 2, "200 to 225": 1, "over 225": 4}, "percent_of_heat_by_branch": {"1": 17, "2": 17, "3": 21, "4": 4, "5": 9, "6": 7, "7 to 54": 25}, "modes_that_carry_the_most_heat": [{"branch": 3, "at": "q = (1/9, 0, 0)", "equivalent_wavevectors": 6, "frequency_cm-1": 49, "speed_km_per_s": 6.0, "lifetime_ps": 38, "percent_of_heat": 9.1}, {"branch": 3, "at": "q = (1/9, 0, 1/5)", "equivalent_wavevectors": 12, "frequency_cm-1": 55, "speed_km_per_s": 5.2, "lifetime_ps": 14, "percent_of_heat": 4.2}, {"branch": 1, "at": "q = (1/9, 0, 1/5)", "equivalent_wavevectors": 12, "frequency_cm-1": 26, "speed_km_per_s": 2.5, "lifetime_ps": 53, "percent_of_heat": 3.6}, {"branch": 2, "at": "q = (1/9, 0, 1/5)", "equivalent_wavevectors": 12, "frequency_cm-1": 30, "speed_km_per_s": 2.9, "lifetime_ps": 34, "percent_of_heat": 3.1}, {"branch": 2, "at": "q = (1/9, 0, 0)", "equivalent_wavevectors": 6, "frequency_cm-1": 26, "speed_km_per_s": 3.1, "lifetime_ps": 33, "percent_of_heat": 2.2}, {"branch": 1, "at": "q = (1/9, 0, 0)", "equivalent_wavevectors": 6, "frequency_cm-1": 20, "speed_km_per_s": 2.4, "lifetime_ps": 54, "percent_of_heat": 2.1}, {"branch": 2, "at": "q = (2/9, −1/9, 1/5)", "equivalent_wavevectors": 6, "frequency_cm-1": 42, "speed_km_per_s": 2.5, "lifetime_ps": 71, "percent_of_heat": 2.1}, {"branch": 1, "at": "q = (1/9, 0, 2/5)", "equivalent_wavevectors": 12, "frequency_cm-1": 39, "speed_km_per_s": 2.3, "lifetime_ps": 41, "percent_of_heat": 1.9}], "heat_capacity_weighted_anharmonic_linewidth_percent_of_frequency": 1.4, "cubic_forces_at_classical_thermal_displacements_percent_of_harmonic": 15, "four_phonon_percent_of_heat_carrying_phonons_scattering": 4, "tunnelling_percent_of_conductivity": 3}, "ground_state": {"method": "r²SCAN", "program": "dft", "energy_above_hull_meV_per_atom": 42, "magnetic_order": "antiferromagnetic", "kind_of_order_is_decided_in_this_method": false}, "notes_on_the_results": {"notes": ["The forces are those of the antiferromagnetic state that was calculated, at 0 K. Its spins then have less symmetry than the crystal, so the fit averages the force constants over their domains, and misses the harmonic forces by 1.1%. Heat that the spins carry is left out, and so is their scattering of phonons. That scattering would lower the lattice's part, above all where the spins are disordered. In our test at 300 K, MnF₂, MnO and MnTe, and NiO and Fe₂O₃ with a U, came out at 0.7 to 1.4 times their measured conductivities, but Cr₂O₃ at 3.4 times.", "The conductivity would be 4% higher without four-phonon scattering, and unchanged in the relaxation-time approximation.", "Our own correction for the longest sound waves, which phono3py's mesh samples poorly, gives 12% of the conductivity.", "The grains' walls are taken to scatter every phonon. The conductivity in grains includes 0.26 W/(m K) of tunnelling, which was calculated again with the walls' scattering added to the modes' widths. The values by axis within one grain include tunnelling.", "Tunnelling isn't calculated again for the mean values without four-phonon scattering and with one isotope of each element, but is held at 0.26 W/(m K).", "By the fitted force constants, the lowest optical mode at Γ is 65 cm⁻¹, moving the atoms mostly perpendicular to c, with 47% of its kinetic energy on Ir, 31% on Sn and 22% on O; and the lowest mode of the waves that double the cell, at A, is 44 cm⁻¹, moving the atoms mostly perpendicular to c, with 45% of its kinetic energy on Ir, 28% on Sn and 21% on O. A mode can be low because its atoms are heavy, so these shares needn't show which atom is held most loosely.", "A separate calculation of its harmonic spectrum, by frozen waves, found no imaginary mode at its own wavevectors.", "The remaining notes are on the crystal's structure and ground state.", "The magnetic order is undecided, since the states that were compared may fill their orbitals differently.", "Without a U, the gap in r²SCAN of a compound with moments on an open d shell can be several times too narrow."]}, "run_times": {"this_property": ["Drawing of randomly displaced supercells: 3 s on 4 vCPUs (AMD EPYC).", "r²SCAN single point, 44 runs (spin-polarised): from 30 s (144 atoms, 3 k-points) to 3.8 min (180 atoms, 9 k-points) on 16 vCPUs (AMD EPYC), summing to 55 min.", "PBEsol+U single point, 6 runs (36 atoms, 24 k-points, spin-polarised): 27 to 68 s each on 4 vCPUs (AMD EPYC), summing to 4.8 min.", "PBEsol+U single point, 2 runs (36 atoms, spin-polarised): 22 s (96 k-points) and 25 s (90 k-points) on 16 vCPUs (AMD EPYC).", "PBEsol+U search for the lowest filling of the orbitals (36 atoms, 6 k-points, spin-polarised, light settings): 19 s on 4 vCPUs (AMD EPYC).", "PBEsol+U relaxation (36 atoms, 54 k-points, spin-polarised, 5 steps): 38 s on 16 vCPUs (AMD EPYC).", "PBEsol+U single point with band energies, 3 runs (36 atoms, 90 k-points, spin-polarised): from 34 s (bands at 15 k-points) to 73 s (bands at 95 k-points) on 16 vCPUs (AMD EPYC), summing to 2.4 min.", "PBEsol+U DFPT permittivity and Born charges with their ground state (36 atoms, 90 k-points, further k-points of its own for the field's response, spin-polarised): 4.2 min on 16 vCPUs (AMD EPYC).", "phono3py and FourPhonon, phonon Boltzmann transport with three-phonon scattering and randomly sampled four-phonon processes, after a fit of force constants to given forces (18 atoms, 405 three-phonon q-points): 3.7 min on 16 vCPUs (AMD EPYC).", "Together these used 18 vCPU-hours."]}}